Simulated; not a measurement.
{"formula": "MgO", "space_group": "Fm-3m", "property": "the volume at which its energy is least, and the bulk modulus", "method": {"name": "AFQMC on the volume, starting from the crystal as relaxed in r²SCAN", "program": "Our DFT code; VASP 6.6.1", "by_quantity": ["bulk modulus: AFQMC, under hydrostatic pressure; in a supercell of 8 atoms, carried to the infinite crystal by the RPA", "volume: AFQMC; in a supercell of 8 atoms, carried to the infinite crystal by the RPA"], "in_general": "Auxiliary-field quantum Monte Carlo (AFQMC), without a constraint, in a supercell of up to 168 electrons, carried to the infinite crystal by Hartree–Fock and the random-phase approximation (RPA). It takes three volumes, without vibrations. For twelve simple crystals its volumes lay 0.9% above the measurements in Goldzak et al. (2022) on average, and r²SCAN's 1.2%. Its bulk moduli missed by 2% (at most 8%), and r²SCAN's by 3%. Our DFT code does the random walk, with harder atomic datasets than a ground state's, at their own cutoff. VASP gives Hartree–Fock and the RPA. Our own scripts choose the supercells, extrapolate in the basis and the k-mesh, and add the parts.", "caveats": ["Our DFT code calculated the energy by auxiliary-field quantum Monte Carlo (AFQMC) at 8.41, 9.29 and 10.27 Å³ per atom, in a supercell of 8 atoms at one k-point, with a basis made from PBEsol's orbitals. VASP carried it to the infinite crystal by the random-phase approximation (RPA) on Hartree–Fock orbitals.", "The errors are judged from the walk's noise, and from our tests on other crystals against measurements and in larger supercells."]}, "notes": ["Our DFT code calculated the energy by auxiliary-field quantum Monte Carlo (AFQMC) at 8.41, 9.29 and 10.27 Å³ per atom, in a supercell of 8 atoms at one k-point, with a basis made from PBEsol's orbitals. VASP carried it to the infinite crystal by the random-phase approximation (RPA) on Hartree–Fock orbitals.", "The errors are judged from the walk's noise, and from our tests on other crystals against measurements and in larger supercells. The curve's shape is r²SCAN's: the volume takes only its slope from AFQMC, and the bulk modulus its curvature too."], "structure": {"cell": {"a": 4.204}, "sites": [["Mg", "4a", 0, 0, 0], ["O", "4b", 0.5, 0.5, 0.5]], "relaxed_in": "r²SCAN", "starting_structure": "a measured one from the Crystallography Open Database"}, "values": {"volume_by_AFQMC_in_Å³_per_atom": 9.32, "correction_by_AFQMC_to_the_volume_in_%": 0.3, "bulk_modulus_by_AFQMC_in_GPa": 158}, "notes_on_the_results": {"notes": ["Volume by AFQMC: 9.32 ± 0.10 Å³ per atom, with the atoms at rest, which is 0.3% larger than r²SCAN's 9.29. That makes a = 4.209 ± 0.015 Å. The difference is no more than the error, so it doesn't settle which volume is the larger.", "Bulk modulus by AFQMC: 158 ± 11 GPa, at that volume. On the same path r²SCAN gives 166 GPa, at its own volume.", "From the smallest volume to the largest, AFQMC's energy changes by −13 meV per atom, and r²SCAN's by −7. Of AFQMC's, Hartree–Fock gives 22, the RPA's correlation 15 and the walk −50.", "Found in the same way, and set against r²SCAN's, the volume with Hartree–Fock alone is about 1% smaller, and with the RPA on Hartree–Fock orbitals it is about 2% smaller."], "on_the_method": {"uncertainty_of_the_calculation": {"bulk modulus": "11 GPa", "volume": "0.1 Å³ per atom"}}}, "run_times": {"this_calculation": ["Our DFT code, PBEsol ground state (2 atoms, 150 k-points): 3 s on 4 vCPUs (Intel Xeon).", "Our DFT code, r²SCAN relaxation in a fixed cell, 3 runs (2 atoms, 2,000 k-points, 1 step): 1 to 5 s each on 4 vCPUs (Intel Xeon), summing to 11 s.", "Our DFT code, free-projection AFQMC energy with its PBEsol orbitals, 3 runs (8 atoms, 1 k-point, 32 correlated electrons, 104 orbitals): from 79 s (statistical error of 0.6 meV per atom) to 3.9 min (statistical error of 0.7 meV per atom) on 16 vCPUs (Intel Xeon), summing to 6.6 min."]}}